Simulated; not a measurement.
{"formula": "Na3YbAt6", "space_group": "C2", "property": "magnetic ground state among collinear orders", "method": {"name": "r²SCAN+rVV10", "program": "dft", "known_error": "On compounds of Ce, Yb and the actinides in our tests, it told rightly whether a magnet has a net moment or is an antiferromagnet in 29 of 41, and gave moments to 30 of 43 that have no magnetic order."}, "notes": ["The moments are spins alone, and a site's is that within a sphere whose radius is about 0.4 of its atom's shortest bond.", "The values with spin–orbit coupling rest on a further run, with no atom moved and the spins started along c. All the others leave it out.", "Nearly all the compounds of At from which the hull is built are copies of like elements' compounds, so a missing competing phase is likelier than usual.", "r²SCAN binds trivalent Yb too weakly, by about 0.6 eV for each Yb atom beyond its usual error, and divalent YbCl₂ by 0.4, in our tests against measurement. It also puts Yb's filled 4f levels too high, which narrows the gap of a compound of divalent Yb or closes it. Spin–orbit coupling, left out unless a result names it, is strong in At. In our r²SCAN tests it raised four astatides' formation energies by 0.2 eV per At atom, lowered KAtF₄'s by as much, and narrowed the astatides' gaps by up to 0.9 eV.", "r²SCAN+rVV10 can give a metal moments that are too large, or that the real one lacks, and can choose the wrong order."], "caution": "Some of these results are doubtful; see the notes after them.", "structure": {"cell": {"a": 7.941, "b": 13.81, "c": 7.739, "beta": 110.75}, "sites": [["Na", "2a", 0, 0, 0], ["Na", "2a", 0, 0.3406, 0], ["Na", "2b", 0, 0.8403, 0.5], ["Yb", "2a", 0, 0.6719, 0], ["At", "4c", 0.2394, 0.6689, 0.7538], ["At", "4c", 0.2515, 0.8303, 0.2538], ["At", "4c", 0.2458, 0.5131, 0.2555]], "relaxed_in": "r²SCAN+rVV10", "starting_structure": "a guess, made by putting other elements into another crystal's structure, with its cell estimated from like compounds, by learned potentials and a fit to DFT's volumes"}, "values": {"magnetic_order": "antiferromagnetic", "kind_of_order_is_decided_in_this_method": true, "net_moment_μB_per_formula_unit": 0.0, "site_moments_μB": {"Yb": [0.58, -0.58]}, "with_spin_orbit": {"sizes_of_spin_moments_μB": {"Yb": 0.38}}, "without_it_on_the_same_k_points": {"sizes_of_spin_moments_μB": {"Yb": 0.58}}, "list_of_orders": [{"order": "the ground state's order (spins opposed in all of the Yb–Yb pairs at 7.74 Å, none at 7.94 Å and none at 7.96 Å)", "energy_meV_per_magnetic_atom": -9.0}, {"order": "spins opposed in all of the Yb–Yb pairs at 7.74 Å, none at 7.94 Å and all at 7.96 Å", "energy_meV_per_magnetic_atom": -8.0}, {"order": "spins opposed in all of the Yb–Yb pairs at 7.74 Å, all at 7.94 Å and half at 7.96 Å", "energy_meV_per_magnetic_atom": -5.3}, {"order": "spins opposed in none of the Yb–Yb pairs at 7.74 Å, all at 7.94 Å and half at 7.96 Å", "energy_meV_per_magnetic_atom": -1.4}, {"order": "parallel spins", "energy_meV_per_magnetic_atom": 0}]}, "ground_state": {"method": "r²SCAN+rVV10", "program": "dft", "energy_above_hull_meV_per_atom": 25}, "notes_on_the_results": {"notes": ["By their coarse meshes of k-points, the list's energies can be several meV off.", "One compound that might be among its lowest competing phases, Yb₆At₁₃ (structure by analogy, space group P-1, with 38 atoms in its primitive cell), went uncalculated, so the energy above the hull may be too low.", "Spins are opposed in all of the Yb–Yb pairs at 7.74 Å and in none at 7.94 Å. The spins form alternating (001) layers, 7.2 Å apart. With its spins parallel, the net moment is 0.82 μB per formula unit, which counts the spin outside the spheres too.", "This is the lowest state found from seven collinear starts. The list's distances and energies, per Yb, are from rougher runs with fewer k-points, on the structure relaxed from parallel spins. With the full k-points, and relaxed only where that promised a gain, this state lies 7.9 meV per Yb below parallel spins. Relaxing this order promised next to no gain, so its structure is the one to which the parallel start relaxed. The list leaves out further states, from −0.1 up.", "Spin–orbit coupling takes the ground state's density of states at the Fermi level from 0.41 to 0.66 per eV per atom. So large a change may come from a sharp peak, and is then unreliable."]}}